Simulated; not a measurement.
{"formula": "LaTe", "space_group": "Fm-3m", "property": "the elastic constants, and the bulk, shear and Young's moduli", "method": {"name": "small strains, starting from the crystal as relaxed in PBE+D3", "program": "our DFT code", "run_in": "PBE+D3", "as_run": ["Our DFT code strained the relaxed crystal, in PBE+D3."], "in_general": "The cell is strained slightly along each independent direction, its atoms are relaxed, and the elastic constants are read from the stresses, in the ground state's own method and magnetic order. The moduli are Hill's means for a dense polycrystal at 0 K. They say how a perfect crystal gives at first, and nothing of when it yields or breaks. Our DFT code, VASP or ABINIT gives the forces and stresses, and our own scripts fit the constants to them. Outside our DFT code they also relax the atoms, and they correct VASP's stress for its cutoff."}, "notes": ["Our DFT code strained the relaxed crystal, in PBE+D3."], "caution": "Some of these results are doubtful; see the notes after them.", "structure": {"cell": {"a": 6.403}, "sites": [["La", "4a", 0, 0, 0], ["Te", "4b", 0.5, 0.5, 0.5]], "relaxed_in": "PBE+D3", "starting_structure": "a measured one from the Crystallography Open Database"}, "values": {"bulk_modulus_in_GPa": 61, "shear_modulus_in_GPa": 23, "Young's_modulus_in_GPa": 61}, "notes_on_the_results": {"notes": ["Elastic constants in GPa (atoms relaxed under strains of about 2%): C₁₁ = 162, C₁₂ = 10.6, C₄₄ = 7.3.", "A polycrystal, by Hill's mean: bulk modulus 61.0 GPa, shear modulus 23.0 GPa, Young's modulus 61.4 GPa, Poisson's ratio 0.33. The crystal is so anisotropic that the mean is only a rough guide, since Reuss's and Voigt's bounds put the shear modulus between 11.4 and 34.6 GPa."]}, "run_times": {"this_calculation": ["Our DFT code, PBE+D3 relaxation in a fixed cell for the elastic constants, 2 runs (2 atoms, 18×18×18 k-mesh, 1 step): 3 to 6 s each on 16 vCPUs."]}}